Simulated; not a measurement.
{"formula": "Ho3Mn3Ga2Si", "space_group": "P-62m", "property": "magnetic moments under pressure", "method": {"name": "r²SCAN, from cells of slightly less and more volume with the shape and atoms relaxed, at 0 K", "program": "our DFT code", "known_error": "In our tests of r²SCAN on three strongly magnetic metals, the net moment's fall with pressure was within 12% of the measured one in two of them, but three times too small in YFe₂, and in 29 crystals whose d ln m/d ln V was 1 or more, another meta-GGA found no magnetic order in half, and typically differed by a factor of two in the rest; none of those tests used our PAW files with 4f in the core."}, "notes": ["r²SCAN can give V, Cr or Mn moments that are too large, or that the real metal lacks, and may then make it far too soft. In one test, on ten metals in which a third or more of the atoms were of those elements and had at least 1 μB, three bulk moduli were 24 to 43% below the measured ones, and the rest within 18%.", "The remaining notes are on the crystal's structure and ground state.", "A real form can lie above another if it is made at high pressure or temperature. DFT can also misrank two forms, as r²SCAN puts rutile above anatase, and hcp Co above bcc.", "Ho is calculated as trivalent, with its 4f electrons held in the core, so their moment and levels are left out. Its PAW file is pslibrary's, regenerated with an added f projector that was set by agreement with VASP.", "r²SCAN can give a metal moments that are too large, or that the real one lacks, and can choose the wrong order.", "r²SCAN's large moments on Mn made several metals' volumes over 5% too large in our tests."], "caution": "The crystal's structure or ground state is in some doubt; see the notes after the results.", "values": {"log_moment_slope_with_log_volume": 0.54, "hydrostatic_bulk_modulus_GPa": 78.8}, "structure": {"cell": {"a": 7.047, "c": 4.115}, "sites": [["Ho", "3f", 0.4166, 0, 0], ["Mn", "3g", 0.7693, 0, 0.5], ["Ga", "2d", "1/3", "2/3", 0.5], ["Si", "1a", 0, 0, 0]], "relaxed_in": "r²SCAN", "starting_structure": "a calculated one from the Materials Project"}, "ground_state": {"method": "r²SCAN", "program": "our DFT code", "energy_above_hull_meV_per_atom": 26, "magnetic_order_without_4f_moments": "antiferromagnetic"}, "notes_on_the_results": {"notes": ["With 2% less and more volume (steps of 0.02 in ln V), and the shape and atoms relaxed, in the same magnetic order, the pressure changes by +1.63 and −1.52 GPa, which is a bulk modulus of 78.8 GPa. Each 1% of volume changes a by 0.36% and c by 0.29%.", "The integral of the spin density's size, which is 1.50 μB per atom, changes by −1.12% when squeezed and by +1.03% when stretched, so d ln m/d ln V is 0.54.", "The remaining notes are on the crystal's structure and ground state.", "The crystal lies 26 meV per atom above another structure of this formula, one from the Materials Project in space group P-6.", "A non-collinear magnetic order, of which none was calculated, is likely to be lower.", "In its magnetic order, a distortion strains the crystal by up to 0.6% and shifts atoms by up to 0.03 Å, which is averaged out in the structure that is given."]}, "run_times": {"this_property": ["Our DFT code, r²SCAN relaxation in a fixed cell, 7 runs (18 atoms, 240 k-points, spin-polarised): from 96 s (3 steps) to 3.9 min (4 steps) on 16 vCPUs (AMD EPYC), summing to 19 min."]}}